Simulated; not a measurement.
{"formula": "La3MnGa3", "space_group": "C2/m", "property": "electric field gradients and quadrupole couplings", "method": {"name": "r²SCAN", "program": "dft", "known_error": "In our tests on 74 crystals, none a known magnet or with a U, 83 quadrupole couplings lay typically 10% from the measured ones, but small ones can be far off, and in four salts with nearly degenerate d orbitals Fe's Mössbauer splittings were mostly 1.6 to 3 times too large."}, "notes": ["The gradients are for atoms at rest. Vzz is the tensor's principal value of largest size. A coupling is the size of eQVzz/h, for the isotope's tabulated quadrupole moment Q (Stone, IAEA, INDC(NDS)-0833, 2021). A site's number counts its element's sites in the structure's order.", "At La1, La2, La3 and Mn, a coarser mesh of k-points may change the gradient by up to a quarter, or by 0.04 × 10²¹ V/m² where it is small.", "The gradients are those of the magnetic state, whose order, uneven filling of the orbitals or slight distortion can give a site a gradient or an asymmetry that the structure's symmetry forbids. Where it makes a site's atoms differ, the largest is given. An NQR line leaves out the hyperfine field of that order, which would split it.", "The remaining notes are on the crystal's structure and ground state.", "r²SCAN can give a metal moments that are too large, or that the real one lacks, and can choose the wrong order."], "caution": "Some of these results are doubtful; see the notes after them.", "structure": {"cell": {"a": 11.33, "b": 4.593, "c": 14.919, "beta": 111.18}, "sites": [["La", "4i", 0.0301, 0, 0.3796], ["La", "4i", 0.0969, 0, 0.9182], ["La", "4i", 0.2546, 0, 0.2269], ["Mn", "4i", 0.2552, 0, 0.5896], ["Ga", "4i", 0.3728, 0, 0.459], ["Ga", "4i", 0.3928, 0, 0.9261], ["Ga", "4i", 0.4404, 0, 0.7648]], "relaxed_in": "r²SCAN", "starting_structure": "a guess, made by putting other elements into a known structure and scaling its cell"}, "values": {"sites": {"La1": {"Vzz_1e21_V_per_m2": 14.9, "asymmetry": 0.02, "isotope": "139La", "quadrupole_coupling_size_MHz": 74.1, "highest_NQR_line_MHz": 15.9}, "La2": {"Vzz_1e21_V_per_m2": -3.98, "asymmetry": 0.29, "isotope": "139La", "quadrupole_coupling_size_MHz": 19.8, "highest_NQR_line_MHz": 4.21}, "La3": {"Vzz_1e21_V_per_m2": 4.33, "asymmetry": 0.83, "isotope": "139La", "quadrupole_coupling_size_MHz": 21.6, "highest_NQR_line_MHz": 4.28}, "Mn": {"Vzz_1e21_V_per_m2": -0.94, "asymmetry": 0.37, "isotope": "55Mn", "quadrupole_coupling_size_MHz": 7.53, "highest_NQR_line_MHz": 2.2}, "Ga1": {"Vzz_1e21_V_per_m2": 5.28, "asymmetry": 0.43, "Vzz_axis": "towards a neighbouring Ga", "isotope": "69Ga", "quadrupole_coupling_size_MHz": 21.8, "highest_NQR_line_MHz": 11.2}, "Ga2": {"Vzz_1e21_V_per_m2": -2.86, "asymmetry": 0.8, "Vzz_axis": "along b", "isotope": "69Ga", "quadrupole_coupling_size_MHz": 11.8, "highest_NQR_line_MHz": 6.52}, "Ga3": {"Vzz_1e21_V_per_m2": 2.81, "asymmetry": 0.09, "Vzz_axis": "at 22° to its shortest bond (to Ga)", "isotope": "69Ga", "quadrupole_coupling_size_MHz": 11.6, "highest_NQR_line_MHz": 5.81}}}, "ground_state": {"method": "r²SCAN", "program": "dft", "energy_above_hull_meV_per_atom": 19, "magnetic_order": "antiferromagnetic"}, "notes_on_the_results": {"notes": ["By Löwdin's projections, Ga1's p orbital along the axis of Vzz holds 0.79 electrons, and the two across it 0.94 each on average; Ga2's p orbital along the axis of Vzz holds 0.85 electrons, and the two across it 0.77 each on average; Ga3's p orbital along the axis of Vzz holds 0.77 electrons, and the two across it 0.88 each on average. These counts move charge from anions to cations, so they compare only between sites with like neighbours, and to about 0.03 electron. In our tests an imbalance of under 0.2 electron followed the gradient poorly.", "Where the asymmetry is near 1, Vzz's sign and axis say little.", "The remaining notes are on the crystal's structure and ground state.", "The crystal's relaxation moved far from the starting structure.", "Against the structure on which the magnetic orders were first compared, the lowest one's relaxation strains the crystal by up to 1.6% and shifts atoms by up to 0.09 Å."]}, "run_times": {"this_property": ["r²SCAN single point with electric field gradients, with its SCF unconverged, 2 runs (28 atoms, 150 k-points, spin-polarised): 8.4 to 26 min each on 16 vCPUs (AMD EPYC).", "r²SCAN single point with electric field gradients (28 atoms, 150 k-points, spin-polarised): 10 min on 32 vCPUs (Intel Xeon).", "r²SCAN single point with electric field gradients (28 atoms, 80 k-points, spin-polarised): 13 min on 16 vCPUs (AMD EPYC).", "r²SCAN single point, with its SCF unconverged (28 atoms, 192 k-points, spin-polarised): 11 min on 16 vCPUs (AMD EPYC).", "r²SCAN single point (28 atoms, 192 k-points, spin-polarised): 11 min on 32 vCPUs (Intel Xeon).", "Together these used 27 vCPU-hours."]}}